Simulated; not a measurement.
{"series": "Wet etching of Si(OH)₃–NHCH₃, with 3 further water molecules", "what_changes": "the etchant", "about": "These values are gathered from the members' own records, and the series may have further members that aren't given here. A pair of members is compared in the methods that have both. The methods disagree on it if two put it in opposite orders, each by more than any stated margin, and it's otherwise too close to tell if one is within that margin. Signs are counted likewise. A percentage is null where the mean size is within the margin. Agreement between methods doesn't show that they're right.", "quantities": [{"quantity": "the free-energy barrier at 25 °C, in kJ/mol, as the largest rise from the separate reactants, their complex or an intermediate", "methods_and_checks": ["Each cluster is a free molecule, whose name gives the bond that breaks after a dash, or as atoms 1 and 2 of its SMILES, and one step's rate isn't a film's etch rate. The functionals' values are def2-TZVPD single points by PySCF 2.15.1, in SMD water unless another continuum is named, on B3LYP-D4's structures, which a learned potential proposed, and with B3LYP-D4's vibrations. Any CCSD(T) is Psi4 1.11's DLPNO, with MP2's correction to the basis limit and ωB97M-V's solvation. The separate reactants are the cluster alone, and the etchant with its waters, each at 1 mol/L but for water, which is pure. Every method's barrier is along the path whose top is the lowest found by ωB97M-V, though it may start from a minimum beside that path, and every method's highest free energy is on that same path, which needn't be the lowest by the other methods. These calculations missed their check against measurements. ωB97M-V's barriers are 13 kJ/mol (17%) off on average for molecules in water, and order 49 of 53 clearly different pairs rightly, but its differences are about as far off as the measured ones are large. Against films' etch rates it's 27 kJ/mol (30%) off for Si, Ge and their compounds, and 44 (54%) too low for metals' oxides. It orders only 24 of 35 clear pairs of films rightly, and wrongly makes nitride faster than silica in dilute HF, and Ge slower than Si in H₂O₂.", {"for": ["OH⁻", "H₃O⁺ (hydrolysis)"], "about": "Water's own path also runs in such a bath, so a barrier above water's doesn't mean that this etchant slows the step."}, {"for": ["HF with H₃O⁺"], "about": "The etchant's parts start together, and the cost of bringing them together from a dilute bath is left out."}], "members": [{"member": "water", "note": "Associative.", "ωB97M-V": 51.7, "PBE0-D3(BJ)": 46.6, "r²SCAN-D4": 36.4, "LC-ωPBE-D3(BJ)": 49.1, "CCSD(T)": 58.4, "ωB97M-V in C-PCM": 52.4}, {"member": "OH⁻", "note": "Associative.", "ωB97M-V": 47.2, "PBE0-D3(BJ)": 53.3, "r²SCAN-D4": 51.9, "LC-ωPBE-D3(BJ)": 49.6, "CCSD(T)": 49.5, "ωB97M-V in C-PCM": 50.1}, {"member": "H₃O⁺ (hydrolysis)", "note": "Associative.", "ωB97M-V": 34.8, "PBE0-D3(BJ)": 38.5, "r²SCAN-D4": 31.0, "LC-ωPBE-D3(BJ)": 36.1, "CCSD(T)": 39.6, "ωB97M-V in C-PCM": 41.2}, {"member": "HF", "note": "Associative.", "ωB97M-V": 21.0, "PBE0-D3(BJ)": 21.9, "r²SCAN-D4": 19.4, "LC-ωPBE-D3(BJ)": 27.4, "CCSD(T)": 21.0, "ωB97M-V in C-PCM": 20.2}, {"member": "F⁻", "note": "Associative.", "ωB97M-V": 41.2, "PBE0-D3(BJ)": 45.2, "r²SCAN-D4": 35.3, "LC-ωPBE-D3(BJ)": 47.6, "CCSD(T)": 43.5, "ωB97M-V in C-PCM": 43.2}, {"member": "HF₂⁻", "note": "Associative.", "ωB97M-V": 31.6, "PBE0-D3(BJ)": 33.0, "r²SCAN-D4": 25.1, "LC-ωPBE-D3(BJ)": 36.7, "CCSD(T)": 42.2, "ωB97M-V in C-PCM": 32.8}, {"member": "HF with H₃O⁺", "note": "Associative. Its zero leaves out the coming together of HF and H₃O⁺ from a dilute bath, whose free energy is +21 kJ/mol by ωB97M-V at 1 mol/L, from three waters round each.", "ωB97M-V": 36.2, "PBE0-D3(BJ)": 38.5, "r²SCAN-D4": 36.9, "LC-ωPBE-D3(BJ)": 44.9, "ωB97M-V in C-PCM": 30.4}, {"member": "H₃PO₄", "note": "Associative.", "ωB97M-V": 29.5, "PBE0-D3(BJ)": 28.6, "r²SCAN-D4": 28.0, "LC-ωPBE-D3(BJ)": 34.0, "ωB97M-V in C-PCM": 22.9}], "agreement": {"margin": 4.0, "all methods": {"on_each_member's_sign": {"agree": 8, "disagree": 0}, "on_each_pair's_order": {"agree": 15, "disagree": 2, "too_close_to_tell": 11}}, "PBE0-D3(BJ) against ωB97M-V": {"on_each_member's_sign": {"agree": 8, "disagree": 0}, "on_each_pair's_order": {"agree": 23, "disagree": 1, "too_close_to_tell": 4}, "mean_difference": 1.55, "mean_absolute_difference_as_percent_of_the_mean_size": 8.3, "mean_absolute_difference_in_changes_between_members_as_percent_of_their_mean_size": 33.6}, "r²SCAN-D4 against ωB97M-V": {"on_each_member's_sign": {"agree": 8, "disagree": 0}, "on_each_pair's_order": {"agree": 20, "disagree": 1, "too_close_to_tell": 7}, "mean_difference": -3.65, "mean_absolute_difference_as_percent_of_the_mean_size": 13.6, "mean_absolute_difference_in_changes_between_members_as_percent_of_their_mean_size": 57.4}, "LC-ωPBE-D3(BJ) against ωB97M-V": {"on_each_member's_sign": {"agree": 8, "disagree": 0}, "on_each_pair's_order": {"agree": 20, "disagree": 0, "too_close_to_tell": 8}, "mean_difference": 4.02, "mean_absolute_difference_as_percent_of_the_mean_size": 12.8, "mean_absolute_difference_in_changes_between_members_as_percent_of_their_mean_size": 35.1}, "ωB97M-V in C-PCM against ωB97M-V": {"on_each_member's_sign": {"agree": 8, "disagree": 0}, "on_each_pair's_order": {"agree": 21, "disagree": 0, "too_close_to_tell": 7}, "mean_difference": 0.0, "mean_absolute_difference_as_percent_of_the_mean_size": 9.0, "mean_absolute_difference_in_changes_between_members_as_percent_of_their_mean_size": 43.0}, "CCSD(T) against ωB97M-V": {"on_each_member's_sign": {"agree": 6, "disagree": 0}, "on_each_pair's_order": {"agree": 12, "disagree": 0, "too_close_to_tell": 3}, "mean_difference": 4.45, "mean_absolute_difference_as_percent_of_the_mean_size": 11.7, "mean_absolute_difference_in_changes_between_members_as_percent_of_their_mean_size": 33.2}}}, {"quantity": "the path's highest free energy above the separate reactants at 25 °C, in kJ/mol", "methods_and_checks": ["Each cluster is a free molecule, whose name gives the bond that breaks after a dash, or as atoms 1 and 2 of its SMILES, and one step's rate isn't a film's etch rate. The functionals' values are def2-TZVPD single points by PySCF 2.15.1, in SMD water unless another continuum is named, on B3LYP-D4's structures, which a learned potential proposed, and with B3LYP-D4's vibrations. Any CCSD(T) is Psi4 1.11's DLPNO, with MP2's correction to the basis limit and ωB97M-V's solvation. The separate reactants are the cluster alone, and the etchant with its waters, each at 1 mol/L but for water, which is pure. Every method's barrier is along the path whose top is the lowest found by ωB97M-V, though it may start from a minimum beside that path, and every method's highest free energy is on that same path, which needn't be the lowest by the other methods. These calculations missed their check against measurements. ωB97M-V's barriers are 13 kJ/mol (17%) off on average for molecules in water, and order 49 of 53 clearly different pairs rightly, but its differences are about as far off as the measured ones are large. Against films' etch rates it's 27 kJ/mol (30%) off for Si, Ge and their compounds, and 44 (54%) too low for metals' oxides. It orders only 24 of 35 clear pairs of films rightly, and wrongly makes nitride faster than silica in dilute HF, and Ge slower than Si in H₂O₂.", {"for": ["OH⁻", "H₃O⁺ (hydrolysis)"], "about": "Water's own path also runs in such a bath, so a barrier above water's doesn't mean that this etchant slows the step."}, {"for": ["HF with H₃O⁺"], "about": "The etchant's parts start together, and the cost of bringing them together from a dilute bath is left out."}], "members": [{"member": "water", "ωB97M-V": 51.7, "PBE0-D3(BJ)": 46.6, "r²SCAN-D4": 32.7, "LC-ωPBE-D3(BJ)": 49.1, "CCSD(T)": 58.4, "ωB97M-V in C-PCM": 52.4}, {"member": "OH⁻", "ωB97M-V": 43.0, "PBE0-D3(BJ)": 46.8, "r²SCAN-D4": 39.5, "LC-ωPBE-D3(BJ)": 49.6, "CCSD(T)": 45.7, "ωB97M-V in C-PCM": 42.9}, {"member": "H₃O⁺ (hydrolysis)", "ωB97M-V": 14.8, "PBE0-D3(BJ)": 15.4, "r²SCAN-D4": 6.4, "LC-ωPBE-D3(BJ)": 19.8, "CCSD(T)": 17.7, "ωB97M-V in C-PCM": 14.3}, {"member": "HF", "ωB97M-V": 0.0, "PBE0-D3(BJ)": 4.1, "r²SCAN-D4": -8.2, "LC-ωPBE-D3(BJ)": 3.6, "CCSD(T)": 4.9, "ωB97M-V in C-PCM": 1.6}, {"member": "F⁻", "ωB97M-V": 41.2, "PBE0-D3(BJ)": 45.2, "r²SCAN-D4": 35.3, "LC-ωPBE-D3(BJ)": 47.6, "CCSD(T)": 43.5, "ωB97M-V in C-PCM": 43.2}, {"member": "HF₂⁻", "ωB97M-V": 31.6, "PBE0-D3(BJ)": 31.5, "r²SCAN-D4": 15.6, "LC-ωPBE-D3(BJ)": 36.7, "CCSD(T)": 42.2, "ωB97M-V in C-PCM": 32.8}, {"member": "HF with H₃O⁺", "ωB97M-V": -22.0, "PBE0-D3(BJ)": -15.5, "r²SCAN-D4": -22.9, "LC-ωPBE-D3(BJ)": -16.5, "ωB97M-V in C-PCM": -29.6}, {"member": "H₃PO₄", "ωB97M-V": -5.4, "PBE0-D3(BJ)": -8.3, "r²SCAN-D4": -16.1, "LC-ωPBE-D3(BJ)": -3.8, "ωB97M-V in C-PCM": -8.7}], "agreement": {"margin": 4.0, "all methods": {"on_each_member's_sign": {"agree": 6, "disagree": 1, "too_close_to_tell": 1}, "on_each_pair's_order": {"agree": 23, "disagree": 1, "too_close_to_tell": 4}}, "PBE0-D3(BJ) against ωB97M-V": {"on_each_member's_sign": {"agree": 7, "disagree": 0, "too_close_to_tell": 1}, "on_each_pair's_order": {"agree": 25, "disagree": 0, "too_close_to_tell": 3}, "mean_difference": 1.36, "mean_absolute_difference_as_percent_of_the_mean_size": 12.9, "mean_absolute_difference_in_changes_between_members_as_percent_of_their_mean_size": 14.7}, "r²SCAN-D4 against ωB97M-V": {"on_each_member's_sign": {"agree": 7, "disagree": 0, "too_close_to_tell": 1}, "on_each_pair's_order": {"agree": 25, "disagree": 1, "too_close_to_tell": 2}, "mean_difference": -9.08, "mean_absolute_difference_as_percent_of_the_mean_size": 34.6, "mean_absolute_difference_in_changes_between_members_as_percent_of_their_mean_size": 22.7}, "LC-ωPBE-D3(BJ) against ωB97M-V": {"on_each_member's_sign": {"agree": 6, "disagree": 0, "too_close_to_tell": 2}, "on_each_pair's_order": {"agree": 25, "disagree": 0, "too_close_to_tell": 3}, "mean_difference": 3.9, "mean_absolute_difference_as_percent_of_the_mean_size": 17.4, "mean_absolute_difference_in_changes_between_members_as_percent_of_their_mean_size": 10.5}, "ωB97M-V in C-PCM against ωB97M-V": {"on_each_member's_sign": {"agree": 7, "disagree": 0, "too_close_to_tell": 1}, "on_each_pair's_order": {"agree": 27, "disagree": 0, "too_close_to_tell": 1}, "mean_difference": -0.75, "mean_absolute_difference_as_percent_of_the_mean_size": 8.1, "mean_absolute_difference_in_changes_between_members_as_percent_of_their_mean_size": 10.9}, "CCSD(T) against ωB97M-V": {"on_each_member's_sign": {"agree": 5, "disagree": 0, "too_close_to_tell": 1}, "on_each_pair's_order": {"agree": 12, "disagree": 0, "too_close_to_tell": 3}, "mean_difference": 5.02, "mean_absolute_difference_as_percent_of_the_mean_size": 16.5, "mean_absolute_difference_in_changes_between_members_as_percent_of_their_mean_size": 15.7}}}, {"quantity": "the free energy of the whole reaction with the neutral reagent, between separate molecules with no explicit water at 25 °C, in kJ/mol", "methods_and_checks": ["Each cluster is a free molecule, whose name gives the bond that breaks after a dash, or as atoms 1 and 2 of its SMILES, and one step's rate isn't a film's etch rate. The functionals' values are def2-TZVPD single points by PySCF 2.15.1, in SMD water unless another continuum is named, on B3LYP-D4's structures, which a learned potential proposed, and with B3LYP-D4's vibrations. Any CCSD(T) is Psi4 1.11's DLPNO, with MP2's correction to the basis limit and ωB97M-V's solvation. The separate reactants are the cluster alone, and the etchant with its waters, each at 1 mol/L but for water, which is pure.", "Against eight measured equilibria, ωB97M-V's net reactions are 28 kJ/mol (109%) too favourable for the four in which HF replaces a borate's OH, and 6 (47%) off on average for the rest.", {"for": ["HF"], "about": "Against the NBS tables (Wagman et al., J. Phys. Chem. Ref. Data 11, Suppl. 2, 1982), ωB97M-V in SMD hydrates a lone HF 14 kJ/mol (43%) too weakly, and a water 4 kJ/mol (16%) too strongly, which by itself makes the side with HF too high."}], "members": [{"member": "water", "ωB97M-V": -51.2, "PBE0-D3(BJ)": -49.0, "r²SCAN-D4": -54.4, "LC-ωPBE-D3(BJ)": -47.6, "CCSD(T)": -51.2, "ωB97M-V in C-PCM": -50.9}, {"member": "HF", "ωB97M-V": -85.4, "PBE0-D3(BJ)": -81.9, "r²SCAN-D4": -90.6, "LC-ωPBE-D3(BJ)": -80.7, "CCSD(T)": -86.3, "ωB97M-V in C-PCM": -82.7}, {"member": "H₃PO₄", "ωB97M-V": -43.8, "PBE0-D3(BJ)": -42.0, "r²SCAN-D4": -46.0, "LC-ωPBE-D3(BJ)": -42.0, "CCSD(T)": -45.4, "ωB97M-V in C-PCM": -45.3}], "agreement": {"margin": 4.0, "all methods": {"on_each_member's_sign": {"agree": 3, "disagree": 0}, "on_each_pair's_order": {"agree": 3, "disagree": 0}}, "PBE0-D3(BJ) against ωB97M-V": {"on_each_member's_sign": {"agree": 3, "disagree": 0}, "on_each_pair's_order": {"agree": 3, "disagree": 0}, "mean_difference": 2.5, "mean_absolute_difference_as_percent_of_the_mean_size": 4.2, "mean_absolute_difference_in_changes_between_members_as_percent_of_their_mean_size": 4.1}, "r²SCAN-D4 against ωB97M-V": {"on_each_member's_sign": {"agree": 3, "disagree": 0}, "on_each_pair's_order": {"agree": 3, "disagree": 0}, "mean_difference": -3.53, "mean_absolute_difference_as_percent_of_the_mean_size": 5.9, "mean_absolute_difference_in_changes_between_members_as_percent_of_their_mean_size": 7.2}, "LC-ωPBE-D3(BJ) against ωB97M-V": {"on_each_member's_sign": {"agree": 3, "disagree": 0}, "on_each_pair's_order": {"agree": 3, "disagree": 0}, "mean_difference": 3.37, "mean_absolute_difference_as_percent_of_the_mean_size": 5.6, "mean_absolute_difference_in_changes_between_members_as_percent_of_their_mean_size": 7.0}, "CCSD(T) against ωB97M-V": {"on_each_member's_sign": {"agree": 3, "disagree": 0}, "on_each_pair's_order": {"agree": 3, "disagree": 0}, "mean_difference": -0.833, "mean_absolute_difference_as_percent_of_the_mean_size": 1.4, "mean_absolute_difference_in_changes_between_members_as_percent_of_their_mean_size": 3.8}, "ωB97M-V in C-PCM against ωB97M-V": {"on_each_member's_sign": {"agree": 3, "disagree": 0}, "on_each_pair's_order": {"agree": 3, "disagree": 0}, "mean_difference": 0.5, "mean_absolute_difference_as_percent_of_the_mean_size": 2.5, "mean_absolute_difference_in_changes_between_members_as_percent_of_their_mean_size": 10.1}}}]}